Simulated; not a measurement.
{"formula": "NiPdPt4", "space_group": "P4/mmm", "property": "magnetocrystalline anisotropy and orbital moments", "method": {"name": "r²SCAN with spin–orbit coupling, in the projected form, by second variation, summed by tetrahedra", "program": "dft", "known_error": "On 20 ferromagnetic metals in our tests, given their measured structures and orders, it had the measured easy direction for 16 and the anisotropy constant within a factor of two for 10, but another order can reverse its sign. r²SCAN has no unique form for spins that can tilt. On 60 random magnets with small cells, in the DFT code but with smearing, older PAW data and coarser k-meshes, the spin–orbit part in its multicollinear form, which we trust less, differed from the projected form's by a median of 21%, and had the other sign for 6. In the projected form, second variation came within 10% of self-consistent runs for 56 of the 58 of those that had both."}, "notes": ["These values belong to the calculated collinear order, which may well not be the real one, and another order would have others.", "With so heavy an element, second variation can be a third off a self-consistent result.", "The anisotropy is for 0 K, and includes the dipolar energy. We haven't tested the orbital moments against measurements.", "An element's sites are numbered as they come in the structure.", "The remaining notes are on the crystal's structure and ground state.", "r²SCAN can give a metal moments that are too large, or that the real one lacks, and can choose the wrong order."], "caution": "The crystal's structure or ground state is in some doubt; see the notes after the results.", "structure": {"cell": {"a": 2.748, "c": 11.539}, "sites": [["Ni", "1a", 0, 0, 0], ["Pd", "1d", 0.5, 0.5, 0.5], ["Pt", "2g", 0, 0, 0.3266], ["Pt", "2h", 0.5, 0.5, 0.1496]], "relaxed_in": "r²SCAN", "starting_structure": "a calculated one from the Alexandria database"}, "values": {"anisotropy_constant_MJ_per_m3": -2.28, "anisotropy_energy_meV_per_magnetic_atom": -1.2, "easy_plane_at_right_angles_to": "c", "direction_is_clear_of_the_k_point_error": true, "field_that_turns_it_out_of_the_plane_T": 16, "spin_magnetisation_T": 0.36, "orbital_moments_μB": {"spins along c": {"Ni": 0.035, "Pd": 0.012, "Pt1": 0.064, "Pt2": 0.08}, "spins along [110]": {"Ni": 0.007, "Pd": -0.01, "Pt1": 0.088, "Pt2": 0.093}}}, "ground_state": {"method": "r²SCAN", "program": "dft", "energy_above_hull_meV_per_atom": 13, "magnetic_order": "ferromagnetic", "kind_of_order_is_decided_in_this_method": false}, "notes_on_the_results": {"notes": ["Spin–orbit coupling is added to the collinear state by second variation. In r²SCAN the spin moments within atomic spheres are Ni 1.10, Pd 0.35, Pt1 0.29, Pt2 0.40 μB. The magnetic atoms are taken to be those of Ni.", "The spins lie in the plane at right angles to c. Along c they cost 1.24 meV per magnetic atom more, so K = −2.28 MJ/m³, to within about 0.28 from the k-points and how they are summed.", "In meV per magnetic atom, the energy along [110] less that along c is made of −0.93 from spin–orbit coupling in second variation with smearing, −0.30 from removing the smearing and −0.01 from the dipolar fields between the atoms (without a sample's shape). Half the change in each element's spin–orbit energy is Ni +0.37, Pd +0.04, Pt −1.25. That splits what two elements cause together equally between them, and would add up to the first part if second order were exact.", "Orbital moments are means over a site's atoms, projected on orthogonalised (Löwdin) atomic orbitals, in second variation, and positive where parallel to the atom's spin.", "As a magnet it has no easy axis, and so no magnetic hardness.", "The dipolar part is summed over the spin density of the run without spin–orbit coupling. It leaves out each atom's field on itself, taking an atom to be all the points that lie nearest to it.", "In its projected form, r²SCAN sees the spin density only along the direction that is being tested, so a tilt of the spins away from that direction has no exchange field.", "The finest k-mesh has 17,496 points. The directions' energies are summed on it by tetrahedra, which have no smearing but converge more slowly with the k-mesh. The density, the spin and orbital moments and the elements' shares have a Gaussian smearing of 0.1 eV. The PAW data and the cutoff, of 627 eV, are the defaults of the DFT code.", "The remaining notes are on the crystal's structure and ground state.", "The magnetic order is undecided, since the lowest states are too close to rank with confidence."]}, "run_times": {"this_property": ["r²SCAN single point (6 atoms, 648 k-points, spin-polarised): 23 s on 4 vCPUs (Intel Xeon).", "NumPy and SciPy, dipolar sum over the spin density: 3 s on 4 vCPUs (Intel Xeon).", "r²SCAN single point with force-theorem magnetic anisotropy, continued from the converged state, 2 runs (6 atoms, 648 k-points, spin-polarised): 3.2 min (5,184-point k-mesh for the non-self-consistent bands) and 7.0 min (17,496-point k-mesh for the non-self-consistent bands) on 4 vCPUs (Intel Xeon).", "Together these used 43 vCPU-minutes."]}}